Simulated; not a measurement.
{"subject": "Segregation of Y to the coincidence interface of Mo(110) with Al-terminated α-Al2O3(0001)", "series": ["Guests at the coincidence interface of Mo(110) with Al-terminated α-Al2O3(0001), in which the guest changes", "Y at the interfaces of Mo (bcc), in which the other material or the faces that meet changes"], "method": "Plane-wave PAW r²SCAN, at a cutoff of 540 eV, with no spin–orbit coupling, zero-point energy or entropy. The periodic cell has 150 sites and one guest for every 0.77 nm² of the interface, 8.2 Å from its images. Its size is fixed, and its second interface, whose atoms are held, is 13.8 Å away across the Mo. The learned potential PET-MAD proposed forms at the interface from 34 starts. r²SCAN relaxed 6 of those forms, mostly the likeliest to be lowest. The perfect crystal, in a cell of 128 sites, was searched likewise. The starts had the guest both on sites and in holes, and an atom that it replaces goes to the perfect crystal. A guest beside a vacancy wasn't tried, and a large one may lie lower there. Nor was it tried on the sites of the Al2O3 or inside that, where it may lie lower. Relaxations ran to 0.015 eV/Å, looser than the program's default, on 5 k-points with a Gaussian smearing of 0.25 eV. Each energy is a single point on 31 k-points, at a smearing of 0.15 eV, with a search for lower electronic states, extrapolated to no smearing. In those the program solves a few k-points and interpolates to the rest, which isn't its default, and the search's trials take a coarser mesh. The other cells' meshes are about as dense. The other methods are such single points on r²SCAN's lowest structures, scaled to their own volume of Mo: PBEsol (510 eV, lengths × 0.9932) and RPBE (510 eV, lengths × 1.008). Neighbours are an element's atoms up to 1.25 times as far as its nearest. A segregation energy is a form's energy less that of the guest's lowest form in the perfect crystal, so a negative one means that the interface binds it. Whether the guest would dissolve or precipitate isn't tested.", "known_errors": "In our tests on 6 cases at interfaces, twice the area moved the lowest segregation energy by 0.04 eV on average (8% of the mean size, and at most 0.11 eV), and the change in the work of separation by 0.07 eV on average (8% of the mean size, and at most 0.18 eV). Harder searches on other potentials found a form over 0.05 eV lower, in the bulk or at the interface, in none of 20 random cases, and on the faces in 4 of 20. None of those tests had a compound wire or SiO2. ", "lab_check": "Too few measurements could be compared to pass or fail our segregation energies at interfaces. Against the only one, a loosely measured enthalpy at Al's interface with Al₂O₃, r²SCAN bound the guest too weakly, by 57% of the measured size.", "clean_interface": {"method": "r²SCAN", "surface_cells_of_wire_and_partner": [11, 4], "angle_between_their_shortest_lattice_vectors_deg": 7.1, "wire_strain_percent": 0, "partner_principal_strains_percent": [2.4, -3.9], "wire_thickness_A": 13.8, "partner_thickness_A": 10.2, "wire_atoms_in_a_full_layer": 11, "wire_atoms_added_at_the_interface": 4, "wires_outer_layers": [{"atoms": 4, "spacing_from_the_partners_first_layer_A": 0.72}, {"atoms": 11, "spacing_from_the_partners_first_layer_A": 2.68}], "pairs_across_the_interface": {"Mo-Al": {"shortest_A": 2.71, "within_3.3_A": {"pairs_per_nm2": 31.1, "mean_A": 3.03}}, "Mo-O": {"shortest_A": 1.98, "within_2.64_A": {"pairs_per_nm2": 14.2, "mean_A": 2.2}}}, "work_of_separation_J_m2": 2.13, "parted_face": "The faces keep the interface's own arrangement or number of atoms, so they aren't both perfect.", "work_of_adhesion_against_a_perfect_face_J_m2": 1.45, "work_of_parting_one_layer_within_the_wire_J_m2": 5.92, "found_by": "learned potentials' searches over translations and the number of the wire's atoms, with the lowest forms relaxed in r²SCAN. The orientation and termination were chosen, and the interface was kept sharp.", "works_between_the_materials": "They're of this form in a slab with the oxide's far face bare, since a second interface raises them."}, "in_the_perfect_crystal": [{"form": "in place of Mo", "r²SCAN": {"site_without_the_guest": {"neighbours": "14 Mo at a mean 2.91 Å", "Voronoi_volume_A3": 15.6}, "guest_to_neighbours_A": {"Mo": [2.81, 2.81, 2.81, 2.81, 2.81, 2.81, 2.81, 2.81, 3.18, 3.18, 3.18, 3.18, 3.18, 3.18]}, "guest_Voronoi_volume_A3": 16.9, "largest_move_of_the_host_A": 0.08, "guest_Bader_charge_e": 1.23}}], "at_the_interface": [{"form": "in place of Mo, 0.4 Å from the plane, towards the Al2O3", "such_places_per_nm2": 1.3, "r²SCAN": {"site_without_the_guest": {"neighbours": "3 O at a mean 2.23 Å, 5 Mo at a mean 2.74 Å and 4 Al at a mean 3.03 Å", "Voronoi_volume_A3": 13.7}, "guest_off_that_site_A": 0.48, "guest_to_neighbours_A": {"O": [2.05, 2.07, 2.39, 2.56]}, "guest_Voronoi_volume_A3": 15.3, "largest_move_of_the_host_A": 0.4, "guest_Bader_charge_e": 1.91, "segregation_energy_eV": -3.72}}, {"form": "in place of Mo, 0.6 Å from the plane, towards the Al2O3", "such_places_per_nm2": 1.3, "r²SCAN": {"site_without_the_guest": {"neighbours": "2 O at a mean 2.09 Å and 6 Mo at a mean 2.72 Å", "Voronoi_volume_A3": 13.6}, "guest_off_that_site_A": 0.7, "guest_to_neighbours_A": {"O": [2.01, 2.24, 2.25], "Mo": [2.66, 3.18, 3.19, 3.22]}, "guest_Voronoi_volume_A3": 16.5, "largest_move_of_the_host_A": 0.41, "guest_Bader_charge_e": 1.85, "segregation_energy_eV": -3.22}}, {"form": "in place of Mo, 0.4 Å from the plane, towards the Al2O3", "such_places_per_nm2": 1.3, "r²SCAN": {"site_without_the_guest": {"neighbours": "3 O at a mean 2.20 Å, 4 Mo at a mean 2.66 Å and 5 Al at a mean 3.08 Å", "Voronoi_volume_A3": 13.8}, "guest_off_that_site_A": 0.59, "guest_to_neighbours_A": {"O": [2.02, 2.11, 2.47]}, "guest_Voronoi_volume_A3": 16.5, "largest_move_of_the_host_A": 1.02, "guest_Bader_charge_e": 1.89, "segregation_energy_eV": -3.0}}, {"form": "interstitial, 0.4 Å from the plane, towards the Al2O3", "such_places_per_nm2": 1.3, "r²SCAN": {"nearest_site_of_the_clean_cell_A": 2.11, "guest_to_neighbours_A": {"O": [2.17, 2.26, 2.38], "Al": [2.7, 2.73, 2.93, 3.21], "Mo": [2.72, 2.72, 2.87, 3.11]}, "guest_Voronoi_volume_A3": 15.4, "largest_move_of_the_host_A": 0.33, "guest_Bader_charge_e": 1.59, "segregation_energy_eV": -2.3}}, {"form": "in place of Mo, 0.3 Å from the plane (the roomiest site)", "such_places_per_nm2": 1.3, "r²SCAN": {"site_without_the_guest": {"neighbours": "11 Mo at a mean 2.89 Å, 1 Al at a mean 3.18 Å and 4 O at a mean 4.09 Å", "Voronoi_volume_A3": 17.9}, "guest_off_that_site_A": 1.42, "guest_to_neighbours_A": {"O": [2.38, 2.58], "Mo": [2.79, 2.87, 3.0, 3.19, 3.32, 3.43], "Al": [2.88, 3.08, 3.19, 3.48]}, "guest_Voronoi_volume_A3": 20.0, "largest_move_of_the_host_A": 0.44, "guest_Bader_charge_e": 1.6, "segregation_energy_eV": -1.51}}, {"form": "in place of Mo, 0.3 Å from the plane, towards the Al2O3 (the tightest site)", "such_places_per_nm2": 1.3, "r²SCAN": {"site_without_the_guest": {"neighbours": "3 O at a mean 2.22 Å, 6 Mo at a mean 2.71 Å and 4 Al at a mean 2.88 Å", "Voronoi_volume_A3": 12.4}, "guest_to_neighbours_A": {"O": [2.16, 2.2, 2.34], "Al": [2.68, 2.88, 2.95, 3.12], "Mo": [2.73, 2.79, 2.89, 2.95, 3.01, 3.22]}, "guest_Voronoi_volume_A3": 14.4, "largest_move_of_the_host_A": 0.47, "guest_Bader_charge_e": 1.61, "segregation_energy_eV": -1.34}}], "lowest_form": {"segregation_energy_eV": {"r²SCAN": -3.72, "PBEsol": -3.17, "RPBE": -3.37}, "agreement": "The methods agree on the sign. In r²SCAN, PBEsol and RPBE the interface binds the guest. They span 0.55 eV, or 15% of the largest."}, "cohesion": {"method": "The cell is parted between its two materials by 13 Å of vacuum, with a dipole correction, and relaxed. The change in the work of separation is the guest's energy on the faces less that in its lowest form at the interface (Rice and Wang's measure), so a positive one strengthens it and a negative one embrittles it. This is ideal brittle parting, with no plasticity, and it matters only as far as the guest gathers there. r²SCAN relaxed 3 of the potential's forms on the faces. The two materials stay joined at the cell's second interface.", "lab_check": "This sort missed its lab check, of the sign of a guest's effect on adhesion. With the guest in the lowest form that counted on either face, r²SCAN (in some cases r²SCAN+rVV10) had the right sign in 12 of 13 cases where it lowers a measured adhesion, and in 6 of 11 where it raises one (3 of 11 before we found values on oxides' faces unsound, and stopped counting them). With the guest kept on the wire's face those were 9 of 13 and 9 of 11. Most of the measurements are loose, and a bare face can be far more reactive than a real one.", "with_the_guest_on_the_face_of_the_wire": {"form": "in place of Mo, 0.4 Å beyond the outermost plane of the face of Mo, which is only of adatoms", "r²SCAN": {"site_without_the_guest": {"neighbours": "4 Mo at a mean 2.57 Å"}, "guest_off_that_site_A": 0.63, "guest_to_neighbours_A": {"Mo": [2.76, 3.03, 3.04, 3.11, 3.34]}, "largest_move_of_the_host_A": 0.17, "guest_Bader_charge_e": 1.23, "change_in_work_function_eV": -0.49, "segregation_energy_eV": -3.49}, "at_this_coverage": {"r²SCAN": {"J_m2": 0.05, "percent_of_the_clean_work": 2.2}}}, "with_the_guest_on_the_face_of_the_other_material": "No value is given. In this cell a guest there can trade electrons with the wire, through the second interface, which it couldn't once they were parted. "}, "structure": {"about": "The lowest form at the interface, relaxed in r²SCAN, in Å, from the guest outwards. The interface is normal to z.", "cell": [[6.367, 5.145, 0.0], [-5.457, 7.718, 0.0], [0.177, 0.092, 24.071]], "atoms": "Y 0.00 0.00 0.00; O -0.06 -1.81 0.98; O -0.33 1.66 1.18; O 2.01 0.48 1.20; O -2.16 -0.28 1.35; Mo -0.74 -1.42 -2.50; Mo 1.15 1.26 -2.50; Al 1.16 1.80 2.13; Al 1.06 -2.87 0.02; Al -1.08 -0.17 2.87; Mo 3.09 0.00 -0.45; Al -1.41 2.79 0.39; Mo -1.61 1.21 -2.52; Mo 2.03 -1.28 -2.35; Al -2.85 -1.77 0.52; O 0.56 0.20 3.37; Al -0.70 -2.99 2.17; O 2.44 -2.66 1.17; O -2.84 2.47 1.32; O 1.82 3.34 1.23; Al -3.33 0.99 2.14; O -2.24 -3.26 1.26; O -1.51 -1.79 3.45; O -1.98 1.20 3.50; Mo -3.41 -1.32 -2.29; Al 3.51 0.55 2.48; O 0.34 -4.19 1.16; O 0.75 -2.75 3.39; Mo 0.13 3.72 -2.42; O 0.32 2.87 3.39; O -0.59 4.29 1.20; Mo 3.92 -2.39 -0.41; O 4.40 -0.75 1.18; O 3.00 -1.02 3.37; Mo 0.22 -0.06 -4.62; O 2.53 1.81 3.43; Mo 0.24 -3.94 -2.43; Al 1.43 -1.19 4.28; Mo 3.87 1.26 -2.41; Mo 1.09 4.59 -0.40; Al 3.82 -2.22 2.29; Mo -4.32 1.17 -2.33; Al 1.80 -4.07 2.51; Mo -2.56 3.79 -2.30; O -4.92 0.72 1.28; Al 1.19 1.58 4.80; O -3.90 -0.40 3.42; Al 0.89 4.45 2.56; Al -1.27 2.74 4.31; Mo -2.54 -0.06 -4.61; Mo -0.75 2.52 -4.62; Mo 1.14 -2.65 -4.60; Mo 2.96 -0.07 -4.61; Mo -1.60 -2.61 -4.62; Mo 4.88 -1.32 -2.43; Mo 2.01 2.51 -4.61; O -1.25 -4.32 3.38; Al -3.13 -1.83 4.34; Al -0.64 -2.93 4.80; Al -0.30 -5.65 0.36; O 0.04 -1.38 5.59; O -2.14 4.11 3.43; O -0.41 1.47 5.60; O -4.25 2.14 3.40; Al -3.36 0.97 4.81; O 2.03 0.19 5.61; O -2.50 -0.47 5.58; Mo -3.45 2.51 -4.63; O 2.30 -2.36 5.60; Mo 3.84 -2.64 -4.59; O -0.18 5.67 3.43; Al 3.93 -2.26 4.86; O -2.68 2.51 5.57; O 1.85 3.13 5.60; Al -0.99 -0.14 6.65; O -2.26 -3.04 5.61; O -0.67 4.05 5.57; Mo 1.14 5.08 -4.60; Mo -0.71 -1.35 -6.82; Mo -0.69 -5.20 -4.62; Mo 1.12 1.22 -6.83; O 0.23 -4.30 5.59; Al -0.38 -5.66 4.28; Mo -1.61 1.22 -6.83; Al 1.48 -1.20 6.90; Mo 2.03 -1.36 -6.83; O 4.59 -0.71 5.57; Al -1.29 2.62 6.87; O -4.97 0.84 5.59; Al 3.58 0.54 6.64; Mo -3.44 -1.35 -6.83; Al -3.10 -1.87 6.91; Mo 0.19 3.80 -6.83; O 0.48 0.01 7.83; Mo 0.20 -3.92 -6.83; Al 1.77 -3.97 6.62; Mo 3.84 1.22 -6.83; O -1.85 1.11 7.68; Al 0.83 4.38 6.63; O -1.57 -1.58 7.77; Mo -4.34 1.23 -6.82; Mo -2.53 3.79 -6.83; O 0.21 2.94 7.78; O 0.99 -2.70 7.81; O 3.00 -0.86 7.79; O 2.72 1.79 7.77; Mo 4.76 -1.35 -6.82; Al 1.10 1.56 8.33; O -4.08 -0.60 7.74; Al -0.65 -2.97 8.31; O -2.21 3.91 7.66; Al -0.35 -5.73 6.86; O -1.29 -4.48 7.73; Al -3.45 0.93 8.30; Mo 0.21 -0.06 -9.05; O -4.28 2.34 7.74; Mo -2.53 -0.07 -9.05; Mo -0.70 2.50 -9.04; Al 3.86 -2.30 8.31; Mo 1.11 -2.63 -9.03; Mo 2.93 -0.07 -9.05; O 0.01 5.64 7.69; Mo -1.61 -2.64 -9.04; Mo 2.02 2.50 -9.05; Mo -3.44 2.50 -9.05; Mo 3.84 -2.64 -9.05; Mo 1.11 5.07 -9.04; Mo -0.70 -5.22 -9.05; Mo 0.36 0.00 10.59; Mo 1.27 -2.59 10.56; Mo -0.51 2.63 10.62; Mo -2.34 0.03 10.72; Mo 3.12 -0.07 10.56; Mo -1.45 -2.52 10.80; Mo 2.26 2.58 10.69; Mo -0.68 -1.35 -11.25; Mo 1.13 1.21 -11.31; Mo -3.26 2.61 10.67; Mo -1.60 1.22 -11.30; Mo 2.00 -1.35 -11.30; Mo -0.58 -5.12 10.61; Mo -3.45 -1.34 -11.24; Mo 1.25 5.15 10.60; Mo 4.01 -2.58 10.88; Mo 0.23 3.77 -11.27; Mo 3.83 1.20 -11.26; Mo 0.20 -3.92 -11.29; Mo -2.56 3.76 -11.22; Mo -4.37 1.21 -11.31; Mo 4.76 -1.33 -11.24"}, "run_times": ["relaxations with the learned potential PET-MAD, which propose the guest's sites, 3 runs (128 to 150 atoms): 59 to 280 s each on 16 vCPUs (AMD EPYC, Intel Xeon).", "r²SCAN relaxation, 14 runs (128 to 151 atoms): 162 to 1,690 s each on 8 vCPUs (AMD EPYC, Intel Xeon).", "r²SCAN single point, with a search for lower electronic states, in the DFT code, 2 runs (128 to 150 atoms): 38 to 55 s each on one H200.", "r²SCAN single point, with a search for lower electronic states, in the DFT code, 2 runs (128 to 150 atoms): 42 to 72 s each on one H100.", "PBEsol stresses of the perfect crystal, for its lattice, in the DFT code (1 atoms): 5 s on 16 vCPUs (AMD EPYC).", "PBEsol single point, with a search for lower electronic states, in the DFT code, 3 runs (128 to 150 atoms): 29 to 34 s each on one H100.", "PBEsol single point, with a search for lower electronic states, in the DFT code, 3 runs (128 to 150 atoms): 30 to 36 s each on one H200.", "RPBE stresses of the perfect crystal, for its lattice, in the DFT code (1 atoms): 4 s on 16 vCPUs (AMD EPYC).", "RPBE single point, with a search for lower electronic states, in the DFT code, 3 runs (128 to 150 atoms): 21 to 41 s each on one H100.", "RPBE single point, with a search for lower electronic states, in the DFT code, 3 runs (128 to 150 atoms): 22 to 30 s each on one H200.", "r²SCAN single point, with a search for lower electronic states, in the DFT code, 7 runs (150 to 151 atoms): 696 to 1,374 s each on 16 vCPUs (AMD EPYC, Intel Xeon).", "r²SCAN relaxation (150 atoms): 20 s on one H200.", "r²SCAN relaxation, 4 runs (150 to 151 atoms): 18 to 24 s each on one H100."]}